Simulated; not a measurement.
{"formula": "TlCu2TaS4", "space_group": "Ama2", "property": "dielectric response", "method": {"name": "r²SCAN perturbation theory, at 0 K", "program": "dft", "known_error": "In our tests against measurements, in r²SCAN, electronic permittivities over 5, in transition metals' compounds, were typically 16% too high (12 crystals)."}, "notes": ["Our six compounds of Cu had electronic permittivities 15 to 38% too high.", "The indices and the reflectance, at normal incidence, hold well below the gap and above the vibrations, and the polarisability is by Clausius and Mossotti's relation. A single permittivity is a mean over directions, and the single index and the reflectance follow from the mean electronic permittivity. The principal indices are listed lowest first, and the birefringence is their spread.", "Tensors have x along a and y in the plane of a and b, and a Born tensor is that of the atom at its site's listed position, with a row for each direction of the field. An element's sites are numbered in the structure's order.", "The listed frequencies are harmonic, at Γ and transverse, with each degenerate set given once, and a negative one is imaginary. Stability away from Γ wasn't calculated.", "The values leave out spin–orbit coupling.", "The remaining notes are on the crystal's structure and ground state.", "r²SCAN puts Cu's and Ag's filled d levels too high, so such a compound's gap is typically 0.6 to 1.1 eV too narrow, and can close.", "With spin–orbit coupling a gap in r²SCAN is usually too narrow, so it needn't be nearer the real one than the gap without."], "caution": "Some of these results are doubtful; see the notes after them.", "values": {"static_permittivity": null, "electronic_permittivity": 6.01, "ionic_permittivity": null, "refractive_index": 2.45, "principal_refractive_indices": [2.401, 2.405, 2.543], "birefringence": 0.143, "reflectance_below_the_gap": 0.177, "electronic_polarisability_Å3_per_formula_unit": 28.1, "static_permittivity_tensor": null, "electronic_permittivity_tensor": [[5.78, 0, 0], [0, 5.76, 0], [0, 0, 6.47]], "born_charges_e": [{"site": "Tl", "mean": 2.14, "tensor": [[2.16, 0, 0], [0, 2.2, -0.03], [0, -0.03, 2.07]]}, {"site": "Cu1", "mean": 0.22, "tensor": [[0.15, 0.23, 0], [0.24, 0.06, 0], [0, 0, 0.46]]}, {"site": "Cu2", "mean": 0.29, "tensor": [[0.49, 0, 0], [0, 0.45, -0.07], [0, -0.09, -0.07]]}, {"site": "Ta", "mean": 2.2, "tensor": [[1.95, 0, 0], [0, 1.85, 0.42], [0, 0.63, 2.8]]}, {"site": "S1", "mean": -1.69, "tensor": [[-0.79, 0, 0], [0, -2.33, -0.89], [0, -1.24, -1.96]]}, {"site": "S2", "mean": -0.86, "tensor": [[-0.37, 0, 0], [0, -1.46, 0.62], [0, 0.55, -0.76]]}, {"site": "S3", "mean": -1.15, "tensor": [[-1.8, -0.06, -0.44], [-0.04, -0.38, -0.01], [-0.78, -0.17, -1.27]]}], "infrared_active_frequencies_cm-1": [-19, 22, 23, 31, 37, 46, 54, 77, 89, 90, 97, 114, 120, 123, 161, 175, 183, 184, 192, 209, 210, 217, 221, 235, 255, 257, 264, 270, 282, 398, 398, 412, 416, 422, 428, 432], "permittivity_that_each_adds": null, "other_optical_frequencies_cm-1": [-7, 49, 84, 89, 124, 193, 243, 282, 412], "highest_polar_longitudinal_frequency_cm-1": 435}, "structure": {"cell": {"a": 7.418, "b": 18.394, "c": 5.521}, "sites": [["Tl", "4b", 0.25, 0.1815, 0], ["Cu", "4a", 0, 0, 0.2265], ["Cu", "4b", 0.25, 0.394, 0.2084], ["Ta", "4b", 0.25, 0.3885, 0.7079], ["S", "4b", 0.25, 0.2909, 0.4539], ["S", "4b", 0.25, 0.493, 0.4715], ["S", "8c", 0, 0.106, 0.4525]], "relaxed_in": "r²SCAN", "starting_structure": "a measured one from the Crystallography Open Database"}, "ground_state": {"method": "r²SCAN", "program": "dft", "energy_above_hull_meV_per_atom": 0, "magnetic_order": "none"}, "notes_on_the_results": {"notes": ["The static permittivity is too unsure to count as a result. A polar vibration, at 19i cm⁻¹, is too near zero to tell whether the crystal would distort, since for such a vibration a real frequency under 20 cm⁻¹ can't be told from an imaginary one. From the electrons and the real vibrations alone, the static permittivity would be 6.35 along a, 12.8 along b and 20.6 along c, with a mean of 13.2. That leaves out a polar vibration that came out imaginary or at zero, so a real crystal's value may be far higher for a field along that vibration's dipole.", "The lowest optical vibration's kinetic energy is 60% Tl, 21% S and 12% Ta, and the highest one's 96% S.", "By site, the lowest vibration's kinetic energy is 60% Tl, 15% S1 and 12% Ta."]}, "run_times": {"this_property": ["r²SCAN DFPT Γ-point phonons, permittivity and Born charges with their ground state (16 atoms, 48 k-points, further k-points of its own for the field's response): 6.7 min on 4 vCPUs (Intel Xeon 6975P-C).", "r²SCAN DFPT Γ-point phonons with their ground state (16 atoms, 162 k-points): 8 s on one H100 GPU.", "Together these used 27 vCPU-minutes and 8 s of an H100."]}}